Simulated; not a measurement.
{"formula": "Hf2TiNi2Pd2As4", "space_group": "Pm", "property": "relaxed structure and formation energy", "method": {"name": "r²SCAN", "program": "dft", "known_error": "On compounds other than oxides and halides in our tests, it missed measured formation enthalpies by 0.06 eV per atom and volumes by 1.6% on average. Its competing phases and elements may have used any of our builds. Put on one zero, their energies agreed within 0.13 meV per atom in nine of ten, but about one magnetic run in fifty ended in another state."}, "notes": ["A learned potential took the relaxation's first steps, and DFT finished it. No distortion of lower symmetry was looked for, except any that an order of spins or orbitals brings, so the crystal may be unstable against one.", "The values with spin–orbit coupling rest on a further run, with no atom moved. All the others leave it out.", "The hull is built from a list of measured and predicted phases of these elements, in the same method. Most of those were relaxed by a learned potential and then loosely by DFT, which in a few left the potential's cell as it was.", "In our tests the cohesive energies of 22 transition metals missed by 0.4 eV per atom on average, and a compound carries its elements' errors in proportion.", "A label such as Hf1 counts that element's sites, in the structure's order.", "The formation energy is relative to hcp Hf, ω-Ti (lower in r²SCAN than its usual form), ferromagnetic fcc Ni, fcc Pd (ferromagnetic in r²SCAN, unlike the real metal; the moments lower that metal by about 10 meV per Pd atom) and black As (not its usual form).", "Our list of phases has no other structure of this formula, so none was compared."], "caution": "Some of these results are doubtful; see the notes after them.", "structure": {"cell": {"a": 6.4, "b": 3.809, "c": 7.356, "beta": 89.9}, "sites": [["Hf", "1a", 0, 0, 0], ["Hf", "1b", 0.0719, 0.5, 0.6226], ["Ti", "1a", 0.507, 0, 0.1419], ["Ni", "1a", 0.3957, 0, 0.7598], ["Ni", "1a", 0.9113, 0, 0.3709], ["Pd", "1b", 0.1733, 0.5, 0.2522], ["Pd", "1b", 0.6902, 0.5, 0.8816], ["As", "1a", 0.3216, 0, 0.4477], ["As", "1a", 0.774, 0, 0.6698], ["As", "1b", 0.2996, 0.5, 0.9324], ["As", "1b", 0.7657, 0.5, 0.2252]], "relaxed_in": "r²SCAN", "before_relaxation": {"source": "a calculated one from the Open Quantum Materials Database", "space_group": "Pm", "cell": {"a": 6.411, "b": 3.825, "c": 7.424, "beta": 90.01}, "sites": [["Hf", "1a", 0, 0, 0], ["Hf", "1b", 0.0739, 0.5, 0.6233], ["Ti", "1a", 0.5075, 0, 0.1396], ["Ni", "1a", 0.3934, 0, 0.7582], ["Ni", "1a", 0.9115, 0, 0.3719], ["Pd", "1b", 0.1762, 0.5, 0.2544], ["Pd", "1b", 0.6897, 0.5, 0.878], ["As", "1a", 0.3289, 0, 0.4466], ["As", "1a", 0.7732, 0, 0.6685], ["As", "1b", 0.2997, 0.5, 0.9344], ["As", "1b", 0.766, 0.5, 0.2232]]}}, "values": {"formation_energy_eV_per_atom": -0.783, "energy_above_hull_meV_per_atom": 28, "cohesive_energy_eV_per_atom": 5.0, "band_gap_eV": 0.0, "states_at_fermi_level_per_eV_per_atom": 0.14, "unenhanced_sommerfeld_coefficient_mJ_per_K2_per_mol_of_atoms": 0.33, "density_g_per_cm3": 9.58, "volume_Å3_per_atom": 16.3, "magnetic_order": "none", "formation_energy_with_spin_orbit_eV_per_atom": -0.782, "band_gap_with_spin_orbit_eV": 0.0, "states_at_fermi_level_with_spin_orbit_per_eV_per_atom": 0.14, "dimensions_of_bonding": 3, "is_polar": true, "nearest_neighbours_Å": {"Ni–As": 2.34, "Pd–As": 2.49, "Ti–As": 2.54, "Hf–As": 2.71}, "neighbours": {"Hf1": "5 As (2 at 2.75, 1 at 2.83 and 2 at 2.93 Å), 2 Ni at 2.79 and 3.09 Å, 4 Pd (2 at 2.88 and 2 at 2.89 Å), 2 Ti at 3.32 and 3.41 Å and 2 Hf at 3.40 Å", "Hf2": "5 As (1 at 2.71, 2 at 2.72 and 2 at 2.80 Å), 2 Pd at 2.80 and 3.10 Å, 4 Ni (2 at 2.85 and 2 at 2.99 Å) and 2 Hf at 3.40 Å [1 more As at 3.52 Å]", "Ti": "5 As (1 at 2.54, 2 at 2.60 and 2 at 2.79 Å), 2 Ni at 2.90 and 3.09 Å, 4 Pd (2 at 2.94 and 2 at 2.97 Å) and 2 Hf at 3.32 and 3.41 Å", "Ni1": "4 As (1 at 2.34, 2 at 2.37 and 1 at 2.51 Å), 2 Pd at 2.83 Å, 1 Ti at 2.90 Å and 3 Hf (2 at 2.99 and 1 at 3.09 Å)", "Ni2": "4 As (1 at 2.37, 2 at 2.38 and 1 at 2.69 Å), 2 Pd at 2.68 Å, 3 Hf (1 at 2.79 and 2 at 2.85 Å) and 1 Ti at 3.09 Å", "Pd1": "4 As (1 at 2.49, 2 at 2.57 and 1 at 2.62 Å), 2 Ni at 2.68 Å, 3 Hf (1 at 2.80 and 2 at 2.88 Å) and 2 Ti at 2.97 Å [PdAs₄ tetrahedron, angles 96 to 114°]", "Pd2": "4 As (2 at 2.52, 1 at 2.53 and 1 at 2.57 Å), 2 Ni at 2.83 Å, 3 Hf (2 at 2.89 and 1 at 3.10 Å) and 2 Ti at 2.94 Å", "As1": "2 Ni at 2.34 and 2.69 Å, 1 Ti at 2.54 Å, 2 Pd at 2.57 Å and 2 Hf at 2.80 Å", "As2": "2 Ni at 2.37 and 2.51 Å, 2 Pd at 2.52 Å and 3 Hf (2 at 2.72 and 1 at 2.83 Å)", "As3": "2 Ni at 2.37 Å, 2 Pd at 2.49 and 2.53 Å, 3 Hf (1 at 2.71 and 2 at 2.75 Å) and 2 Ti at 2.79 Å", "As4": "2 Ni at 2.38 Å, 2 Pd at 2.57 and 2.62 Å, 2 Ti at 2.60 Å and 2 Hf at 2.93 Å"}, "shortest_distances_of_other_pairs_Å": {"Ti–Ti": 3.81, "Ni–Ni": 3.81, "Pd–Pd": 3.81}, "lowest_mixture_of_other_formulas": [{"formula": "Hf3Pd4As4", "space_group": "Pm", "share_of_atoms": 0.43, "formation_energy_eV_per_atom": -0.847, "structure_is_from": "OQMD"}, {"formula": "Ti3Ni4As4", "space_group": "Pm", "share_of_atoms": 0.333, "formation_energy_eV_per_atom": -0.76, "structure_is_from": "OQMD"}, {"formula": "Hf3Ni3As4", "space_group": "I-43d", "share_of_atoms": 0.199, "formation_energy_eV_per_atom": -0.851, "structure_is_from": "Alexandria"}, {"formula": "HfPd5As", "space_group": "P4/mmm", "share_of_atoms": 0.034, "formation_energy_eV_per_atom": -0.684, "structure_is_from": "Alexandria"}, {"formula": "NiPd2As2", "space_group": "Ibam", "share_of_atoms": 0.004, "formation_energy_eV_per_atom": -0.381, "structure_is_by_analogy": true}], "energy_above_that_mixture_meV_per_atom": 28}, "notes_on_the_results": {"notes": ["The states at the Fermi level are averaged over about 0.1 eV. Its bands overlap so little that this average may be what gives it most of them, so they and the Sommerfeld coefficient are only rough.", "Through its 5 As, Hf1 shares edges with 4 Hf, 2 Ti, 2 Ni and 4 Pd, and corners with 4 Ti, 6 Ni and 2 Pd. Through its 5 As, Hf2 shares edges with 4 Hf, 4 Ni and 2 Pd, and corners with 4 Ti, 2 Ni and 6 Pd. Through its 5 As, Ti shares edges with 2 Hf, 2 Ti, 2 Ni and 4 Pd, and corners with 8 Hf, 6 Ni and 2 Pd. Through its 4 As, Ni1 shares edges with 3 Hf, 1 Ti and 2 Pd, and corners with 5 Hf, 3 Ti, 4 Ni (Ni–As–Ni 107 to 127°) and 4 Pd. Through its 4 As, Ni2 shares edges with 3 Hf, 1 Ti and 2 Pd, and corners with 3 Hf, 3 Ti, 4 Ni (Ni–As–Ni 107 to 127°) and 4 Pd. Through its 4 As, Pd1 shares edges with 3 Hf, 2 Ti and 2 Ni, and corners with 3 Hf, 2 Ti, 4 Ni and 4 Pd (Pd–As–Pd 96 to 117°). Through its 4 As, Pd2 shares edges with 3 Hf, 2 Ti and 2 Ni, and corners with 5 Hf, 4 Ni and 4 Pd (Pd–As–Pd 98 to 117°).", "No lower state came from starting with parallel or opposed spins.", "It has no gap, as the valence and conduction bands overlap, by at least 0.20 eV.", "With spin–orbit coupling it has no gap, as the valence and conduction bands overlap by at least 0.16 eV. Without it there is none, as they overlap by at least 0.20 eV. The two overlaps come from different k-points, so a change in them needn't all be the coupling's.", "Its bands, in r²SCAN, touch or overlap only slightly, and that functional can close a real gap."]}, "run_times": {"relaxation_and_ground_state": ["The learned potential PET-OMat, first guess at the structure, which DFT may not use (11 atoms): 8 s on 4 vCPUs (AMD EPYC).", "r²SCAN single point, 4 runs (11 atoms): from 28 s (180 k-points, light settings) to 41 s (54 k-points, spin-polarised) on 4 vCPUs (Intel Xeon), summing to 2.2 min.", "r²SCAN single point, 8 runs: from 12 s (11 atoms, 192 k-points, spin-polarised, light settings) to 77 s (22 atoms, 90 k-points, spin-polarised, light settings) on 16 vCPUs, summing to 5.8 min.", "r²SCAN relaxation (11 atoms, 210 k-points, 6 steps): 69 s on 16 vCPUs (Intel Xeon).", "r²SCAN single point with band energies, 4 runs (11 atoms, 240 k-points): from 15 s (bands at 30 k-points) to 1.8 min (bands at 334 k-points) on 16 vCPUs (Intel Xeon), summing to 3.6 min.", "r²SCAN single point with density of states (11 atoms, 96 k-points, 768-point k-mesh for the density of states): 30 s on 16 vCPUs (Intel Xeon).", "r²SCAN+SOC single point with density of states (11 atoms, 96 k-points, 768-point k-mesh for the density of states): 1.7 min on 16 vCPUs (Intel Xeon).", "r²SCAN+SOC single point with band energies (11 atoms, 96 k-points, bands at 16 k-points): 29 s on 16 vCPUs (Intel Xeon).", "Together these used 3.7 vCPU-hours."]}}